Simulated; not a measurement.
{"subject": "Diffusion of Cu in place of Si, with one Si vacancy, along the coherent interface of C54 TiSi2(001) with O-terminated α-quartz SiO2(0001)", "series": ["Vacancies, alone or with a guest, diffusing along the coherent interface of C54 TiSi2(001) with O-terminated α-quartz SiO2(0001), in which the moving element changes", "Diffusion of Cu in place of Si, with one Si vacancy, along interfaces of TiSi2 (C54), in which the liner or cap changes"], "method": "Plane-wave PAW r²SCAN, at a cutoff of 540 eV, with no spin–orbit coupling, zero-point energy, tunnelling or entropy. The periodic cell has 108 sites and one defect, 8.2 Å from its images. Its size is fixed, as are the atoms at its second interface, 12.8 Å away through the TiSi2 and 11.5 Å on the other side. The perfect crystal's cell has 96 sites, and meshes that are about as dense. A learned potential proposed the defect's forms and the hops between them, some of several atoms at once, from 4.5 Å into the TiSi2, where heights are negative, to 1.0 Å beyond the interface. Any Si site of the SiO2 in that zone counted as the wire's do. The guest wasn't tried on the other sites of the SiO2 or inside that, where it may lie lower. An optimiser of ours then relaxed on r²SCAN's forces the forms that might be lowest, and the forms and saddles of the lowest routes, aiming at 0.03 eV/Å, on 6 k-points and with a Gaussian smearing of 0.25 eV. Those runs had no spin. For some lesser hop it found only a path that stays under the route's top, and no saddle. Hops in which atoms pass from site to site in a ring round the cell, or that take an antisite about half its width from the rest of the defect, were left out. Each relaxed hop was traced from end to end, in steps that move no atom by more than about 1 Å, so a short one may have no points but its ends and its top. No frequencies were calculated. Each energy is a single point on 41 k-points, with a search for lower electronic states, extrapolated from a smearing of 0.15 eV. There the program solves a few k-points and interpolates to the rest, and the search's trials take a coarser mesh. The other methods are such single points on r²SCAN's deciding structures, on 41 k-points, scaled to their own volume of TiSi2: PBEsol (510 eV, lengths × 0.996) and RPBE (510 eV, lengths × 1.0114). Lengths, charges and moments are r²SCAN's. A route is a chain of hops that carries Cu on without end, at least partly along the named direction, and its migration barrier is its highest point over that defect's lowest form. A guest and its vacancy or extra atom travel together, within about half the cell's width, so routes on which they part are left out. Of the host's atoms only Si was sent from site to site, so forms and routes with antisites weren't sought, though any that turned up count. They could raise or lower the barrier. Each migration barrier counts from the lowest state in its own cell, so where the interface binds the mover it can have a higher one than the crystal and still carry more.", "known_errors": "In random cases without a gap, a second search, twice as hard and on another potential, changed the easiest direction's value by 0.03 eV on average (2% of the mean value), and by over 0.1 eV in 4 of 32, and the other direction's by 0.02 eV on average (1% of the mean value), and by over 0.1 eV in 3 of 32. In tests, mostly of metals' grain boundaries, a new search in a cell of about twice the area changed the easiest direction's value by 0.15 eV on average (8% of the mean value), and by over 0.1 eV in 7 of 12, and the other direction's by 0.13 eV on average (6% of the mean value), and by over 0.1 eV in 3 of 11. One ordered boundary or interface at 0 K isn't a real one, which is more disordered and has many routes. ", "lab_check": "This sort missed its lab check, of activation energies along wires' interfaces. Differences between liners or caps were off by 0.39 eV, or 128% of their measured size. Real liners and caps are often amorphous, and ours are crystals.", "clean_interface": {"method": "r²SCAN", "surface_cells_of_wire_and_partner": [1, 1], "angle_between_their_shortest_lattice_vectors_deg": 0.1, "wire_strain_percent": 0, "partner_principal_strains_percent": [-2.9, -3.4], "wire_thickness_A": 12.8, "partner_thickness_A": 11.4, "wire_atoms_in_a_full_layer": 9, "wire_atoms_added_at_the_interface": -6, "wires_outer_layers": [{"atoms": 3, "spacing_from_the_partners_first_layer_A": 0.36}, {"atoms": 9, "spacing_from_the_partners_first_layer_A": 2.23}], "pairs_across_the_interface": {"Si-O": {"shortest_A": 1.65, "within_2.12_A": {"pairs_per_nm2": 6.8, "mean_A": 1.7}}, "Si-Si": {"shortest_A": 2.88}, "Ti-O": {"shortest_A": 1.94, "within_2.71_A": {"pairs_per_nm2": 11.9, "mean_A": 2.22}}, "Ti-Si": {"shortest_A": 2.91, "within_3.25_A": {"pairs_per_nm2": 3.4, "mean_A": 3.07}}}, "work_of_parting_one_layer_within_the_wire_J_m2": 3.26, "found_by": "learned potentials' searches over translations and the number of the wire's formula units, with the lowest forms relaxed in r²SCAN. The orientation and termination were chosen, and the interface was kept sharp."}, "doubts": ["Some of these results are doubtful; see the notes after them."], "at_the_interface": [{"defect": "Cu in place of Si, with one Si vacancy", "searched": {"PET-MAD": {"starts": 206, "forms": 228, "paths": 450}, "r²SCAN": {"forms": 24, "paths": 18, "further_tops_looked_at": 37}}, "forms": [{"form": "A", "Cu": {"height_A": -1.68, "neighbours_A": {"Si": [2.28, 2.29, 2.32]}, "next_atom_beyond_those_A": 2.58, "Voronoi_volume_A3": 17.9, "from_the_nearest_Si_site_A": 1.23, "Bader_charge_e": -0.64}, "emptiest_Si_site_before_it_was_emptied": {"height_A": 0.41, "neighbours_A": {"O": [1.65, 1.75]}, "next_atom_beyond_those_A": 2.29, "Voronoi_volume_A3": 12.3}, "nearest_atom_to_that_site_now_A": 1.3, "Cu_to_that_A": 3.09, "host_atoms_well_off_their_sites": 1, "over_the_lowest_form_eV": {"r²SCAN": 0.0}}, {"form": "B", "Cu": {"height_A": -1.24, "neighbours_A": {"Si": [2.45, 2.53, 2.58, 2.67], "Ti": [2.64, 2.84, 2.87, 2.9]}, "next_atom_beyond_those_A": 3.14, "Voronoi_volume_A3": 17.8, "from_the_nearest_Si_site_A": 0.22, "Bader_charge_e": -0.19}, "emptiest_Si_site_before_it_was_emptied": {"height_A": 0.52, "neighbours_A": {"O": [1.68, 1.73]}, "next_atom_beyond_those_A": 2.36, "Voronoi_volume_A3": 11.6}, "nearest_atom_to_that_site_now_A": 1.32, "Cu_to_that_A": 2.34, "host_atoms_well_off_their_sites": 1, "over_the_lowest_form_eV": {"r²SCAN": 0.82}}, {"form": "C", "Cu": {"height_A": 0.27, "neighbours_A": {"O": [1.84, 2.01]}, "next_atom_beyond_those_A": 2.27, "Voronoi_volume_A3": 13.3, "from_the_nearest_Si_site_A": 0.29, "Bader_charge_e": 0.2, "moment_muB": -0.01}, "emptiest_Si_site_before_it_was_emptied": {"height_A": -1.48, "neighbours_A": {"Ti": [2.4, 2.47, 2.68, 2.72, 2.75], "Si": [2.45, 2.62, 2.79, 2.8]}, "next_atom_beyond_those_A": 3.09, "Voronoi_volume_A3": 14.4}, "nearest_atom_to_that_site_now_A": 1.46, "Cu_to_that_A": 4.14, "host_atoms_well_off_their_sites": 1, "over_the_lowest_form_eV": {"r²SCAN": 0.94}}], "main_hops": [{"hop": 1, "between_forms": ["one that isn't listed", "one that isn't listed"], "atoms_that_move_A": [["Cu", 2.3], ["O", 0.95], ["Si", 0.87]], "Cu_at_the_top": {"height_A": 0.68, "neighbours_A": {"O": [2.04], "Si": [2.17]}, "next_atom_beyond_those_A": 2.59, "Voronoi_volume_A3": 14.2, "Bader_charge_e": 0.27}, "top_over_the_lowest_form_eV": {"r²SCAN": 2.19}}, {"hop": 2, "between_forms": ["C", "B"], "atoms_that_move_A": [["Si", 2.57], ["Si", 2.26], ["Cu", 2.14], ["Ti", 1.58], ["O", 0.98]], "Cu_at_the_top": {"height_A": 0.17, "neighbours_A": {"O": [1.85, 2.09], "Si": [2.29]}, "next_atom_beyond_those_A": 2.56, "Voronoi_volume_A3": 14.0, "Bader_charge_e": 0.21}, "top": "A saddle that converged only to 0.21 eV/Å.", "top_over_its_two_ends_eV": {"r²SCAN": [1.28, 1.4]}, "top_over_the_lowest_form_eV": {"r²SCAN": 2.22}}], "lowest_route_along_[110]": {"hops_in_a_repeat": 18, "repeat_A": {"[110]": 7.12, "the normal to [110]": 4.13}, "highest_hop": 2, "migration_barrier_eV": {"r²SCAN": 2.22, "PBEsol": 2.35, "RPBE": 2.13}}, "lowest_route_along_the_normal_to_[110]": {"hops_in_a_repeat": 18, "repeat_A": {"[110]": 7.12, "the normal to [110]": 4.13}, "highest_hop": 2, "migration_barrier_eV": {"r²SCAN": 2.22, "PBEsol": 2.35, "RPBE": 2.13}}}], "result": {"along [110]": {"migration_barrier_eV": {"r²SCAN": 2.22, "PBEsol": 2.35, "RPBE": 2.13}}, "along the normal to [110]": {"migration_barrier_eV": {"r²SCAN": 2.22, "PBEsol": 2.35, "RPBE": 2.13}}, "log10_rates": {"about": "The common logarithm of (kT/h) exp(−E/kT), per second, with that migration barrier as E. The prefactor is assumed, and entropies and correlation are left out, so it may be off by a few powers of ten. It's for a defect that is already there.", "at_100_C": {"easiest direction": {"r²SCAN": -17.1, "PBEsol": -18.8, "RPBE": -15.9, "spread": 2.9}}, "at_400_C": {"easiest direction": {"r²SCAN": -3.5, "PBEsol": -4.4, "RPBE": -2.8, "spread": 1.6}}}}, "structures": {"of": "Cu in place of Si, with one Si vacancy, at the interface, relaxed in r²SCAN", "cell_A": [[7.1153, 4.1324, 0.0], [-7.1577, 4.1324, 0.0], [-1.769, 0.4366, 24.2586]], "interface_at_z_A": 12.13, "symbols": "Ti Ti Ti O O O O O O Si Si Si Si Si Si Si Si Si Ti Ti Ti Ti Ti Ti Ti Ti Ti Ti Ti Ti Ti Ti Ti Ti O O O O O O O O O O O O O O O O O O O O O O O O O O O O O O Si Si Si Si Si Si Si Si Si Si Si Si Si Si Si Si Si Si Si Si Si Si Si Si Si Si Si Si Si Si Si Si Si Si Si Si Si Si Si Si Si Si Cu", "lowest_form_A": [[-0.74, 3.1, 24.09], [-3.14, 7.23, 24.09], [-5.5, 3.09, 24.1], [-2.79, 7.75, 22.32], [-5.15, 3.6, 22.32], [-0.38, 3.61, 22.32], [-4.78, 6.1, 22.79], [-0.05, 6.12, 22.8], [-2.4, 2.0, 22.81], [-5.93, 4.08, 0.25], [-3.81, 5.6, 0.04], [-1.17, 4.09, 0.25], [0.94, 5.61, 0.06], [3.59, 4.08, 0.24], [-1.42, 1.47, 0.06], [-2.28, 0.86, 21.63], [-4.68, 4.95, 21.62], [0.07, 4.98, 21.63], [-0.17, 0.67, 2.21], [-2.57, 4.8, 2.2], [2.19, 4.8, 2.2], [-4.92, 4.8, 4.41], [-0.16, 4.79, 4.41], [4.6, 4.79, 4.4], [1.02, 6.85, 6.53], [-1.34, 2.72, 6.53], [3.42, 2.71, 6.56], [-3.64, 2.7, 8.62], [1.05, 2.74, 8.73], [-1.31, 6.82, 8.69], [2.39, 4.9, 10.9], [-0.09, 0.52, 10.91], [-2.68, 4.57, 11.0], [-5.0, 4.19, 12.78], [2.47, 4.46, 12.98], [-7.01, 4.47, 12.92], [-2.96, 4.52, 13.04], [-3.06, 6.87, 13.97], [-5.2, 2.72, 13.89], [-0.39, 2.78, 13.48], [3.86, 5.53, 14.97], [-5.61, 5.51, 14.78], [-0.96, 5.45, 14.8], [-3.29, 4.77, 15.63], [1.44, 4.72, 15.44], [-0.85, 0.8, 15.41], [4.33, 3.58, 16.74], [-5.38, 3.67, 16.74], [-0.55, 3.59, 16.69], [-4.81, 6.14, 17.3], [-0.03, 6.04, 17.27], [-2.3, 1.87, 17.4], [2.45, 4.24, 18.58], [-7.18, 4.17, 18.63], [-2.34, 4.18, 18.61], [-2.87, 6.63, 19.14], [-5.24, 2.53, 19.12], [-0.38, 2.55, 19.13], [-3.16, 1.36, 20.36], [-5.54, 5.42, 20.33], [-0.8, 5.48, 20.35], [-3.17, 4.82, 21.08], [1.57, 4.85, 21.05], [-7.94, 4.88, 21.08], [-4.94, 3.38, 2.28], [2.2, 2.07, 2.26], [-0.18, 3.38, 2.29], [-0.2, 6.19, 2.26], [4.57, 3.37, 2.29], [-2.56, 2.07, 2.26], [2.25, 6.18, 4.4], [-2.58, 3.4, 4.38], [-0.11, 2.05, 4.4], [2.18, 3.4, 4.4], [-2.51, 6.18, 4.41], [-0.21, 7.54, 4.38], [3.38, 5.45, 6.52], [-3.7, 4.15, 6.54], [1.02, 1.36, 6.55], [1.06, 4.13, 6.58], [-1.37, 5.45, 6.56], [5.82, 4.1, 6.53], [3.47, 4.11, 8.7], [-1.28, 1.32, 8.66], [-6.13, 4.13, 8.64], [-3.74, 5.47, 8.76], [-1.41, 4.11, 8.66], [1.13, 5.52, 8.68], [4.67, 3.46, 10.77], [-2.33, 1.93, 10.72], [-5.0, 3.31, 10.57], [2.07, 1.93, 10.89], [-0.49, 3.04, 11.79], [3.28, 3.02, 12.58], [-2.5, 5.38, 14.36], [2.39, 5.42, 14.35], [0.01, 1.36, 14.18], [4.82, 5.0, 16.14], [-4.8, 5.03, 16.14], [-0.04, 4.97, 16.05], [3.37, 3.08, 17.95], [0.88, 7.18, 17.96], [-1.38, 3.06, 17.98], [-2.3, 5.28, 19.8], [2.46, 5.31, 19.79], [-7.06, 5.29, 19.8], [-0.15, 4.86, 10.45]], "top_of_the_easiest_route_A": [[-0.74, 3.1, 24.09], [-3.14, 7.23, 24.09], [-5.5, 3.09, 24.1], [-2.79, 7.75, 22.32], [-5.15, 3.6, 22.32], [-0.38, 3.61, 22.32], [-4.78, 6.1, 22.79], [-0.05, 6.12, 22.8], [-2.4, 2.0, 22.81], [-5.93, 4.08, 0.25], [-3.81, 5.6, 0.04], [-1.17, 4.09, 0.25], [0.94, 5.61, 0.06], [3.59, 4.08, 0.24], [-1.42, 1.47, 0.06], [-2.28, 0.86, 21.63], [-4.68, 4.95, 21.62], [0.07, 4.98, 21.63], [-0.18, 0.69, 2.2], [-2.57, 4.82, 2.2], [2.18, 4.82, 2.19], [-4.96, 4.82, 4.4], [-0.2, 4.82, 4.41], [4.56, 4.81, 4.41], [0.98, 6.89, 6.51], [-1.39, 2.76, 6.54], [3.38, 2.75, 6.52], [-3.71, 2.76, 8.68], [0.99, 2.75, 8.7], [-1.38, 6.91, 8.7], [2.09, 4.73, 11.03], [-0.05, 0.67, 10.88], [-2.49, 5.02, 10.87], [-5.06, 3.97, 12.62], [2.22, 4.48, 12.94], [-6.93, 4.6, 12.85], [-2.4, 4.48, 13.08], [-2.69, 6.96, 13.88], [-5.16, 2.74, 13.94], [-0.81, 2.59, 13.87], [3.93, 5.44, 14.85], [-5.63, 5.54, 14.81], [-0.77, 5.45, 14.93], [-3.25, 4.87, 15.53], [1.58, 4.72, 15.54], [-0.8, 0.52, 15.47], [4.29, 3.56, 16.76], [-5.26, 3.67, 16.74], [-0.43, 3.57, 16.77], [-4.81, 6.12, 17.32], [0.09, 6.02, 17.37], [-2.27, 1.87, 17.29], [2.43, 4.23, 18.61], [-7.12, 4.18, 18.62], [-2.34, 4.17, 18.58], [-2.88, 6.62, 19.16], [-5.16, 2.58, 19.16], [-0.44, 2.52, 19.18], [-3.14, 1.36, 20.36], [-5.55, 5.45, 20.35], [-0.81, 5.45, 20.35], [-3.17, 4.8, 21.06], [1.58, 4.87, 21.08], [-7.93, 4.85, 21.1], [-4.95, 3.39, 2.29], [2.19, 2.07, 2.25], [-0.19, 3.39, 2.29], [-0.2, 6.22, 2.26], [4.56, 3.39, 2.29], [-2.57, 2.08, 2.26], [2.22, 6.2, 4.39], [-2.6, 3.42, 4.38], [-0.14, 2.07, 4.41], [2.15, 3.42, 4.37], [-2.54, 6.2, 4.4], [-0.26, 7.57, 4.38], [3.34, 5.49, 6.55], [-3.73, 4.15, 6.53], [0.97, 1.33, 6.56], [1.03, 4.14, 6.54], [-1.41, 5.52, 6.55], [5.77, 4.16, 6.56], [3.25, 4.11, 8.62], [-1.29, 1.4, 8.66], [-6.08, 4.11, 8.67], [-3.72, 5.5, 8.69], [-1.36, 4.18, 8.69], [1.02, 5.53, 8.66], [4.59, 4.46, 10.51], [-3.46, 2.59, 11.17], [2.29, 1.85, 10.73], [-1.65, 3.04, 12.54], [-0.26, 3.57, 10.74], [0.11, 6.29, 10.72], [-2.28, 5.54, 14.4], [2.41, 5.36, 14.3], [-0.01, 1.24, 14.28], [4.82, 4.91, 16.08], [-4.74, 5.05, 16.11], [0.12, 4.95, 16.17], [3.34, 3.07, 17.98], [0.98, 7.22, 17.98], [-1.38, 3.03, 17.96], [-2.3, 5.25, 19.78], [2.47, 5.32, 19.81], [-7.06, 5.28, 19.81], [3.52, 2.98, 12.3]]}, "notes_on_the_results": {"doubts": ["For Cu in place of Si, with one Si vacancy, at the interface: its highest hop along [110] moves 5 atoms at once, by 9.5 Å in all, in a cell only 8.2 Å wide, so its barrier may depend on that width.", "For Cu in place of Si, with one Si vacancy, at the interface: its highest hop along the normal to [110] moves 5 atoms at once, by 9.5 Å in all, in a cell only 8.2 Å wide, so its barrier may depend on that width."]}, "run_times": ["search for forms and paths on the learned potential PET-MAD (107 atoms): 3,233 s on 16 vCPUs (Intel Xeon).", "r²SCAN relaxations of forms, paths and saddles in the DFT code, 16 runs (107 atoms): 9 to 194 s each on one H100.", "force constants on the learned potential PET-MAD, from which DFT's optimiser starts, 10 runs (107 atoms): 28 to 206 s each on 8 vCPUs (AMD EPYC, Intel Xeon).", "search for forms and paths on the learned potential PET-MAD, 12 runs (107 atoms): 28 to 1,268 s each on 8 vCPUs (AMD EPYC, Intel Xeon).", "r²SCAN single point, with a search for lower electronic states, in the DFT code, 6 runs (96 to 108 atoms): 496 to 835 s each on 8 vCPUs (AMD EPYC, AMD EPYC 9755).", "r²SCAN single point, with a search for lower electronic states, in the DFT code, in which at least one calculation stopped for want of memory (107 atoms): 896 s on 8 vCPUs (AMD EPYC 9755).", "r²SCAN single point, with a search for lower electronic states, in the DFT code (107 atoms): 46 s on one H100.", "PBEsol stresses of the perfect crystal, for its lattice, in the DFT code (6 atoms): 76 s on 16 vCPUs (AMD EPYC).", "PBEsol single point, with a search for lower electronic states, in the DFT code, 5 runs (96 to 108 atoms): 290 to 432 s each on 8 vCPUs (AMD EPYC, AMD EPYC 9755, Intel Xeon).", "RPBE stresses of the perfect crystal, for its lattice, in the DFT code (6 atoms): 59 s on 16 vCPUs (AMD EPYC).", "RPBE single point, with a search for lower electronic states, in the DFT code, 5 runs (96 to 108 atoms): 208 to 382 s each on 8 vCPUs (AMD EPYC, AMD EPYC 9755)."]}